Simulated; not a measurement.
{"formula": "Rb4KAg3F12", "space_group": "I4/mmm", "property": "refractive index and optical absorption", "method": {"name": "r²SCAN by independent particles, moved to HSE06's gap, without excitons, local fields, phonons or spin–orbit coupling", "program": "dft", "known_error": "We have no test on magnets, and in our tests on 54 other crystals with direct gaps over 1.2 eV, it missed the refractive index measured below the gap by 3% on average."}, "notes": ["The onsets share the error of HSE06's gap. We have no test on such magnets, and in our tests on 44 magnetic insulators of 3d metals HSE06 missed the measured gap by 0.7 eV on average.", "The remaining notes are on the crystal's structure and ground state.", "r²SCAN can choose the wrong magnetic order, or give one to a crystal that really has none."], "caution": "Some of these results are doubtful; see the notes after them.", "values": {"refractive_index_at_long_wavelengths": 2.28, "electronic_permittivity": 5.2, "refractive_index_at_589_nm": 1.23, "refractive_index_at_589_nm_by_polarisation": {"across c": 1.21, "along c": 1.4}, "birefringence_at_long_wavelengths": 0.063, "birefringence_at_589_nm": 0.192, "abbe_number": null, "onset_of_direct_absorption_at_1_per_μm_eV": 1.32, "onset_above_band_gap_eV": 0.05, "onset_of_direct_absorption_at_10_per_μm_eV": 1.41, "direct_absorption_at_589_nm_per_μm": 57, "efficiency_of_an_ideal_solar_cell_0.5_μm_thick_by_direct_absorption_percent": 31.9}, "structure": {"cell": {"a": 8.951, "c": 8.788}, "sites": [["Rb", "8f", 0.25, 0.25, 0.25], ["K", "2a", 0, 0, 0], ["Ag", "2b", 0, 0, 0.5], ["Ag", "4c", 0, 0.5, 0], ["F", "4d", 0, 0.5, 0.25], ["F", "4e", 0, 0, 0.2691], ["F", "8i", 0.2738, 0, 0], ["F", "8j", 0.2616, 0.5, 0]], "relaxed_in": "r²SCAN", "starting_structure": "a calculated one from the Alexandria database"}, "ground_state": {"method": "r²SCAN", "program": "dft", "energy_above_hull_meV_per_atom": 9, "magnetic_order": "antiferromagnetic", "kind_of_order_is_decided_in_this_method": false}, "notes_on_the_results": {"notes": ["Every transition is moved up by 0.85 eV, which makes the least direct gap 1.27 eV, as in HSE06. That is also its band gap. The calculated cell, of 40 atoms, is nearly 8 copies of a smaller one, whose bands it folds together, so the least direct gap here may be an indirect gap of that smaller cell.", "The transition across r²SCAN's least direct gap is forbidden or nearly so: its Kane energy 2|p|²/m is under 0.01 eV. The first transition at that point whose mean Kane energy is 1 eV or more lies 0.64 eV higher.", "Some polarisation reaches 1 per μm at 1.31 eV, and at 1.50 eV all of them do, a spread of 0.19 eV. By axis, it is first reached at 1.31 eV across c and 1.50 eV along c.", "Up to 8 eV, the mean ε₂, smoothed by 0.1 eV, has peaks of 10 at 2.0 eV and 1.6 at 5.1 eV.", "Light of 589 nm lies above the direct gap, so the index there is the real part of a complex one, which we haven't tested and which can change fast with the wavelength. The mean index doesn't rise from 656 nm to 486, where it is 3.37 and 0.72, so it has no Abbe number.", "Sunlight (AM1.5G) offers 36.8 mA/cm² above the band gap of 1.27 eV, of which a film 500 nm thick on a mirror, with no reflection at its front, absorbs 35.6. With only the radiative loss of a perfect absorber with that gap, a film's efficiency would be 31.9%. That is as uncertain as the absorption near the edge.", "The shift exceeds the gap that it corrects, so the strength of the absorption near the edge is uncertain. Where that absorption is strong, the index is uncertain too, even at long wavelengths. In a magnet one shift for all transitions is crude, and those within an ion's own shell, which colour many such crystals, are missing.", "The remaining notes are on the crystal's structure and ground state.", "The crystal's relaxation began in space group Im-3m with 20 atoms in the primitive cell, and didn't keep that symmetry.", "The magnetic order is undecided, since the states that were compared may fill their orbitals differently.", "Against the structure on which the magnetic orders were first compared, the lowest one's relaxation strains the crystal by up to 1.0% and shifts atoms by up to 0.10 Å.", "Without a U, the gap in r²SCAN of a compound with moments on an open d shell can be several times too narrow."]}, "run_times": {"this_property": ["HSE06 single point with band energies (40 atoms, 8 k-points, bands at 4 k-points, spin-polarised): 74 s on 32 vCPUs (Intel Xeon).", "r²SCAN single point with independent-particle optics (40 atoms, 128 k-points, 326 bands, k·p interpolation between the k-points, spin-polarised): 4.5 min on 16 vCPUs (Intel Xeon).", "r²SCAN single point with independent-particle optics (40 atoms, 128 k-points, 1 k-point for the optics, 47 empty bands, spin-polarised): 1.8 min on 16 vCPUs (Intel Xeon).", "Together these used 2.3 vCPU-hours."]}}